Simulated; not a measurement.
{"formula": "Ba4WN4Cl2", "space_group": "P2_1/m", "property": "infrared spectrum", "method": {"name": "r²SCAN+rVV10, from the harmonic vibrations at Γ and the Born charges, with the response to a field in r²SCAN", "program": "dft", "known_error": "In our tests of r²SCAN on 200 measured infrared and Raman lines of 41 crystals, half of the frequencies were within 1.6% and nine in ten within 7%, soft ones worst, but no intensity was compared with a measurement."}, "notes": ["By symmetry, the optical modes are 21Ag + 12Bg, seen in Raman spectra alone; and 11Au + 19Bu, seen in infrared spectra alone.", "Only a few kinds of bond are examined in naming a mode's motion, so it may also stretch others.", "The lines are at their harmonic, transverse frequencies. Stability away from Γ wasn't calculated. Intensities are areas, averaged over directions and for a mole of the formula as it's written. A relative one has the largest as 100, and is null where symmetry forbids the line. Brackets give the direction of the field that is absorbed. Only the main shares of the kinetic energy are given.", "The values leave out spin–orbit coupling.", "The remaining notes are on the crystal's structure and ground state.", "The gap in r²SCAN+rVV10 is typically 20 to 30% too narrow, by our tests."], "caution": "Some of these results are doubtful; see the notes after them.", "structure": {"cell": {"a": 8.435, "b": 6.151, "c": 10.679, "beta": 100.16}, "sites": [["Ba", "2e", -0.0021, 0.25, 0.3682], ["Ba", "2e", 0.2891, 0.25, 0.7105], ["Ba", "2e", 0.4411, 0.25, 0.3798], ["Ba", "2e", 0.8126, 0.25, 0.913], ["W", "2e", 0.7759, 0.25, 0.6007], ["N", "2e", 0.6109, 0.25, 0.6966], ["N", "2e", 0.9674, 0.25, 0.7171], ["N", "4f", 0.2398, 0.5026, 0.5028], ["Cl", "2e", 0.1614, 0.25, 0.1026], ["Cl", "2e", 0.6584, 0.25, 0.1613]], "relaxed_in": "r²SCAN+rVV10", "starting_structure": "a calculated one from the Materials Project"}, "values": {"infrared_active_lines": 30, "strongest_line_cm-1": 723, "its_intensity_km_per_mol": 2021, "total_intensity_km_per_mol": 7087, "highest_polar_longitudinal_frequency_cm-1": 908, "lines": [{"frequency_cm-1": 25, "symmetry": "Au (∥ b)", "relative_intensity": 0, "raman_active": false, "kinetic_energy": "Ba 79%, N 20%"}, {"frequency_cm-1": 37, "symmetry": "Au (∥ b)", "relative_intensity": 0, "raman_active": false, "kinetic_energy": "Ba 82%"}, {"frequency_cm-1": 42, "symmetry": "Bg", "relative_intensity": null, "raman_active": true, "kinetic_energy": "Ba 68%"}, {"frequency_cm-1": 44, "symmetry": "Ag", "relative_intensity": null, "raman_active": true, "kinetic_energy": "Ba 75%"}, {"frequency_cm-1": 56, "symmetry": "Bu (⊥ b)", "relative_intensity": 0, "raman_active": false, "kinetic_energy": "Ba 75%"}, {"frequency_cm-1": 57, "symmetry": "Bg", "relative_intensity": null, "raman_active": true, "kinetic_energy": "Ba 78%"}, {"frequency_cm-1": 65, "symmetry": "Ag", "relative_intensity": null, "raman_active": true, "kinetic_energy": "Ba 61%, W 29%"}, {"frequency_cm-1": 66, "symmetry": "Bg", "relative_intensity": null, "raman_active": true, "kinetic_energy": "Ba 69%, N 30%"}, {"frequency_cm-1": 71, "symmetry": "Ag", "relative_intensity": null, "raman_active": true, "kinetic_energy": "Ba 76%"}, {"frequency_cm-1": 74, "symmetry": "Bu (⊥ b)", "relative_intensity": 0, "raman_active": false, "kinetic_energy": "Ba 93%"}, {"frequency_cm-1": 76, "symmetry": "Au (∥ b)", "relative_intensity": 4, "raman_active": false, "kinetic_energy": "Ba 61%, Cl 27%"}, {"frequency_cm-1": 77, "symmetry": "Bg", "relative_intensity": null, "raman_active": true, "kinetic_energy": "Ba 55%, Cl 21%, W 18%"}, {"frequency_cm-1": 79, "symmetry": "Ag", "relative_intensity": null, "raman_active": true, "kinetic_energy": "Cl 68%, Ba 29%"}, {"frequency_cm-1": 83, "symmetry": "Bu (⊥ b)", "relative_intensity": 2, "raman_active": false, "kinetic_energy": "Cl 75%, Ba 24%"}, {"frequency_cm-1": 88, "symmetry": "Ag", "relative_intensity": null, "raman_active": true, "kinetic_energy": "Ba 88%"}, {"frequency_cm-1": 92, "symmetry": "Ag", "relative_intensity": null, "raman_active": true, "kinetic_energy": "Ba 74%, Cl 24%"}, {"frequency_cm-1": 101, "symmetry": "Bg", "relative_intensity": null, "raman_active": true, "kinetic_energy": "Cl 47%, W 20%, Ba 17%"}, {"frequency_cm-1": 102, "symmetry": "Ag", "relative_intensity": null, "raman_active": true, "kinetic_energy": "Ba 75%, Cl 23%"}, {"frequency_cm-1": 102, "symmetry": "Bu (⊥ b)", "relative_intensity": 2, "raman_active": false, "kinetic_energy": "Ba 59%, Cl 39%"}, {"frequency_cm-1": 103, "symmetry": "Au (∥ b)", "relative_intensity": 8, "raman_active": false, "kinetic_energy": "W 41%, Cl 26%, N 19%", "motion": "shifts WN₄ groups"}, {"frequency_cm-1": 108, "symmetry": "Bu (⊥ b)", "relative_intensity": 5, "raman_active": false, "kinetic_energy": "Ba 53%, Cl 44%"}, {"frequency_cm-1": 109, "symmetry": "Ag", "relative_intensity": null, "raman_active": true, "kinetic_energy": "Ba 62%, Cl 35%"}, {"frequency_cm-1": 112, "symmetry": "Au (∥ b)", "relative_intensity": 8, "raman_active": false, "kinetic_energy": "Ba 52%, Cl 43%"}, {"frequency_cm-1": 113, "symmetry": "Bu (⊥ b)", "relative_intensity": 0, "raman_active": false, "kinetic_energy": "Ba 54%, Cl 40%"}, {"frequency_cm-1": 119, "symmetry": "Bg", "relative_intensity": null, "raman_active": true, "kinetic_energy": "Ba 49%, Cl 28%"}, {"frequency_cm-1": 120, "symmetry": "Bu (⊥ b)", "relative_intensity": 0, "raman_active": false, "kinetic_energy": "Ba 89%"}, {"frequency_cm-1": 120, "symmetry": "Ag", "relative_intensity": null, "raman_active": true, "kinetic_energy": "Ba 77%, Cl 21%"}, {"frequency_cm-1": 123, "symmetry": "Ag", "relative_intensity": null, "raman_active": true, "kinetic_energy": "Cl 71%, Ba 28%"}, {"frequency_cm-1": 128, "symmetry": "Bu (⊥ b)", "relative_intensity": 2, "raman_active": false, "kinetic_energy": "Cl 54%, Ba 41%"}, {"frequency_cm-1": 132, "symmetry": "Ag", "relative_intensity": null, "raman_active": true, "kinetic_energy": "Ba 62%, Cl 34%"}, {"frequency_cm-1": 133, "symmetry": "Bg", "relative_intensity": null, "raman_active": true, "kinetic_energy": "N 68%, Ba 31%", "motion": "turns WN₄ groups"}, {"frequency_cm-1": 137, "symmetry": "Bu (⊥ b)", "relative_intensity": 19, "raman_active": false, "kinetic_energy": "W 46%, Ba 40%", "motion": "shifts WN₄ groups"}, {"frequency_cm-1": 140, "symmetry": "Ag", "relative_intensity": null, "raman_active": true, "kinetic_energy": "W 61%, Ba 26%", "motion": "shifts WN₄ groups"}, {"frequency_cm-1": 142, "symmetry": "Bu (⊥ b)", "relative_intensity": 0, "raman_active": false, "kinetic_energy": "Ba 83%, Cl 16%"}, {"frequency_cm-1": 158, "symmetry": "Au (∥ b)", "relative_intensity": 0, "raman_active": false, "kinetic_energy": "N 79%, Ba 20%", "motion": "turns WN₄ groups"}, {"frequency_cm-1": 166, "symmetry": "Au (∥ b)", "relative_intensity": 4, "raman_active": false, "kinetic_energy": "N 85%", "motion": "turns WN₄ groups"}, {"frequency_cm-1": 173, "symmetry": "Bu (⊥ b)", "relative_intensity": 18, "raman_active": false, "kinetic_energy": "Ba 47%, W 30%, Cl 15%"}, {"frequency_cm-1": 175, "symmetry": "Ag", "relative_intensity": null, "raman_active": true, "kinetic_energy": "Cl 79%, Ba 18%"}, {"frequency_cm-1": 178, "symmetry": "Bu (⊥ b)", "relative_intensity": 0, "raman_active": false, "kinetic_energy": "Cl 69%, W 19%"}, {"frequency_cm-1": 181, "symmetry": "Ag", "relative_intensity": null, "raman_active": true, "kinetic_energy": "W 41%, Ba 40%"}, {"frequency_cm-1": 194, "symmetry": "Bg", "relative_intensity": null, "raman_active": true, "kinetic_energy": "Cl 62%, Ba 19%, N 18%"}, {"frequency_cm-1": 194, "symmetry": "Au (∥ b)", "relative_intensity": 5, "raman_active": false, "kinetic_energy": "Cl 83%, Ba 15%"}, {"frequency_cm-1": 201, "symmetry": "Bg", "relative_intensity": null, "raman_active": true, "kinetic_energy": "N 65%, Cl 22%", "motion": "turns WN₄ groups"}, {"frequency_cm-1": 224, "symmetry": "Ag", "relative_intensity": null, "raman_active": true, "kinetic_energy": "N 89%", "motion": "turns WN₄ groups"}, {"frequency_cm-1": 237, "symmetry": "Bu (⊥ b)", "relative_intensity": 0, "raman_active": false, "kinetic_energy": "N 94%", "motion": "turns WN₄ groups"}, {"frequency_cm-1": 322, "symmetry": "Bg", "relative_intensity": null, "raman_active": true, "kinetic_energy": "N 81%, W 17%", "motion": "bends WN₄ groups"}, {"frequency_cm-1": 324, "symmetry": "Au (∥ b)", "relative_intensity": 7, "raman_active": false, "kinetic_energy": "N 80%, W 18%", "motion": "bends WN₄ groups"}, {"frequency_cm-1": 330, "symmetry": "Au (∥ b)", "relative_intensity": 0, "raman_active": false, "kinetic_energy": "N 99%", "motion": "bends WN₄ groups"}, {"frequency_cm-1": 334, "symmetry": "Bu (⊥ b)", "relative_intensity": 24, "raman_active": false, "kinetic_energy": "N 91%", "motion": "bends WN₄ groups"}, {"frequency_cm-1": 346, "symmetry": "Bg", "relative_intensity": null, "raman_active": true, "kinetic_energy": "N 99%", "motion": "bends WN₄ groups"}, {"frequency_cm-1": 382, "symmetry": "Ag", "relative_intensity": null, "raman_active": true, "kinetic_energy": "N 94%", "motion": "bends WN₄ groups"}, {"frequency_cm-1": 392, "symmetry": "Ag", "relative_intensity": null, "raman_active": true, "kinetic_energy": "N 96%", "motion": "bends WN₄ groups"}, {"frequency_cm-1": 408, "symmetry": "Bu (⊥ b)", "relative_intensity": 20, "raman_active": false, "kinetic_energy": "N 90%", "motion": "bends WN₄ groups"}, {"frequency_cm-1": 424, "symmetry": "Ag", "relative_intensity": null, "raman_active": true, "kinetic_energy": "N 96%", "motion": "bends WN₄ groups"}, {"frequency_cm-1": 428, "symmetry": "Bu (⊥ b)", "relative_intensity": 0, "raman_active": false, "kinetic_energy": "N 99%", "motion": "bends WN₄ groups"}, {"frequency_cm-1": 719, "symmetry": "Bg", "relative_intensity": null, "raman_active": true, "kinetic_energy": "N 90%", "motion": "stretches W–N antisymmetrically"}, {"frequency_cm-1": 723, "symmetry": "Au (∥ b)", "relative_intensity": 100, "raman_active": false, "kinetic_energy": "N 90%", "motion": "stretches W–N antisymmetrically"}, {"frequency_cm-1": 731, "symmetry": "Bu (⊥ b)", "relative_intensity": 81, "raman_active": false, "kinetic_energy": "N 90%", "motion": "stretches W–N antisymmetrically"}, {"frequency_cm-1": 733, "symmetry": "Ag", "relative_intensity": null, "raman_active": true, "kinetic_energy": "N 90%", "motion": "stretches W–N antisymmetrically"}, {"frequency_cm-1": 751, "symmetry": "Ag", "relative_intensity": null, "raman_active": true, "kinetic_energy": "N 91%", "motion": "stretches W–N antisymmetrically"}, {"frequency_cm-1": 798, "symmetry": "Bu (⊥ b)", "relative_intensity": 39, "raman_active": false, "kinetic_energy": "N 92%", "motion": "stretches W–N antisymmetrically"}, {"frequency_cm-1": 907, "symmetry": "Bu (⊥ b)", "relative_intensity": 0, "raman_active": false, "kinetic_energy": "N 100%", "motion": "stretches W–N symmetrically"}, {"frequency_cm-1": 912, "symmetry": "Ag", "relative_intensity": null, "raman_active": true, "kinetic_energy": "N 100%", "motion": "stretches W–N symmetrically"}]}, "ground_state": {"method": "r²SCAN+rVV10", "program": "dft", "energy_above_hull_meV_per_atom": 0, "magnetic_order": "none"}, "notes_on_the_results": {"notes": ["The second strongest line, at 731 cm⁻¹, is 81% as strong as the strongest, so a small error could make them change places.", "The Born charges, as means over directions and each element's atoms, are 2.56 for Ba, 2.31 for W, −2.45 for N and −1.38 for Cl. A line's dipole needn't follow from the mean Born charges, since their principal values run from 1.55 to 4.01 for Ba, from −4.21 to −1.36 for N and from −1.84 to −0.87 for Cl."]}, "run_times": {"this_property": ["r²SCAN+rVV10 finite-difference Γ-point phonons with their ground state (22 atoms, 36 k-points): 4.3 min on 16 vCPUs (AMD EPYC).", "r²SCAN DFPT permittivity and Born charges with their ground state (22 atoms, 36 k-points, further k-points of its own for the field's response): 29 s on 16 vCPUs (AMD EPYC).", "Together these used 77 vCPU-minutes."]}}